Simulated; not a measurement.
{"formula": "Sr2LaSbO6", "space_group": "R-3", "property": "lattice thermal conductivity", "of": {"temperature_K": 300}, "method": {"name": "the phonons' Boltzmann equation with three-phonon, four-phonon and isotope scattering, and wave-like tunnelling between branches, on forces from r²SCAN", "program": "The DFT code, phono3py 4.13 and FourPhonon 1.3, with our own scripts for the force constants", "known_error": "In our test of r²SCAN near 300 K on 7 crystals with such strongly damped phonons, it was typically a factor of 1.4 from the measured value, and mostly too low."}, "notes": ["The crystal is taken as perfectly ordered, and any mixing of its elements on one kind of site, as in a solid solution, would usually lower the conductivity, and greatly if their masses differ widely.", "The conductivity is a mean over directions, for the perfect lattice as it is at 0 K, whether or not that survives to this temperature.", "The force constants were fitted to the forces in 142 randomly displaced supercells, with Born charges found by perturbation theory with r²SCAN.", "The strongest bonds set the cubic forces' share, which says little of a loosely held atom.", "The carriers' medians are weighted by the heat that each mode carries, and that of the free path needn't be the product of the other two. These medians follow whichever modes still carry the heat, so more scattering can raise them.", "Branches are counted from the lowest at each wavevector.", "The phonons' mesh has 1,215 wavevectors, and a listed mode's share of the heat is that of all its equivalent wavevectors together. The modes nearest Γ also stand for the longer waves that the mesh misses, so their shares, and those of the lowest frequencies, depend on the mesh. The four-phonon rates are sampled at random, so the lifetime and share of a mode that is scattered mostly that way can be far off.", "Tunnelling between branches is in the conductivity, and is left out of the shares of the heat and of the medians.", "Wavevectors q are in the reciprocal axes of the conventional cell.", "The values leave out spin–orbit coupling.", "The remaining notes are on the crystal's structure and ground state.", "The gap in r²SCAN is typically 20 to 30% too narrow, by our tests."], "caution": "Some of these results are doubtful; see the notes after them.", "structure": {"cell": {"a": 6.062, "c": 14.357}, "sites": [["Sr", "6c", 0, 0, 0.2623], ["La", "3a", 0, 0, 0], ["Sb", "3b", 0, 0, 0.5], ["O", "18f", 0.0404, 0.433, 0.2475]], "relaxed_in": "r²SCAN", "starting_structure": "a calculated one from the Open Quantum Materials Database"}, "values": {"conductivity_W_per_m_K": 1.4, "conductivity_by_axis_W_per_m_K": {"a": 1.5, "b": 1.5, "c": 1.2}, "isotopically_pure_conductivity_W_per_m_K": 1.4, "conductivity_in_100_nm_grains_W_per_m_K": 1.3, "conductivity_by_axis_within_one_100_nm_grain_W_per_m_K": {"a": 1.4, "b": 1.4, "c": 1.1}, "frequency_below_which_heat_is_carried_in_100_nm_grains_cm-1": {"50%": 96, "90%": 369}, "percent_of_heat_by_the_lowest_three_branches_in_100_nm_grains": 45, "lattice_thermal_diffusivity_mm2_per_s": 0.64, "isochoric_heat_capacity_MJ_per_m3_K": 2.24, "heat_carriers": {"median_free_path_nm": 2.0, "median_speed_km_per_s": 2.3, "median_lifetime_ps": 0.91, "percent_of_heat_capacity_that_carries_half_the_heat": 3.7}, "frequency_below_which_heat_is_carried_cm-1": {"50%": 80, "90%": 361}, "percent_of_heat_by_frequency_cm-1": {"0 to 100": 57, "100 to 200": 26, "200 to 300": 4, "300 to 400": 5, "400 to 500": 3, "500 to 600": 5, "over 600": 1}, "percent_of_heat_by_branch": {"1": 12, "2": 19, "3": 19, "4": 3, "5": 4, "6": 4, "7 to 30": 39}, "modes_that_carry_the_most_heat": [{"branch": 3, "at": "q = (0, 0, 1/5)", "equivalent_wavevectors": 2, "frequency_cm-1": 26, "speed_km_per_s": 5.6, "lifetime_ps": 24, "percent_of_heat": 4.5}, {"branch": 3, "at": "q = (1/9, 0, 0)", "equivalent_wavevectors": 6, "frequency_cm-1": 43, "speed_km_per_s": 5.9, "lifetime_ps": 4.3, "percent_of_heat": 4.3}, {"branch": 2, "at": "q = (1/9, 0, 1/5)", "equivalent_wavevectors": 6, "frequency_cm-1": 29, "speed_km_per_s": 3.3, "lifetime_ps": 13, "percent_of_heat": 3.3}, {"branch": 2, "at": "q = (1/9, 0, 0)", "equivalent_wavevectors": 6, "frequency_cm-1": 22, "speed_km_per_s": 3.3, "lifetime_ps": 10, "percent_of_heat": 3.2}, {"branch": 3, "at": "q = (0, 1/9, 1/5)", "equivalent_wavevectors": 6, "frequency_cm-1": 50, "speed_km_per_s": 5.6, "lifetime_ps": 4.2, "percent_of_heat": 3.0}, {"branch": 1, "at": "q = (1/9, 0, 1/5)", "equivalent_wavevectors": 6, "frequency_cm-1": 28, "speed_km_per_s": 3.3, "lifetime_ps": 6.1, "percent_of_heat": 1.5}, {"branch": 3, "at": "q = (0, 0, 2/5)", "equivalent_wavevectors": 2, "frequency_cm-1": 52, "speed_km_per_s": 5.4, "lifetime_ps": 8.1, "percent_of_heat": 1.3}, {"branch": 3, "at": "q = (1/9, 0, 1/5)", "equivalent_wavevectors": 6, "frequency_cm-1": 43, "speed_km_per_s": 4.7, "lifetime_ps": 2.5, "percent_of_heat": 1.3}], "heat_capacity_weighted_anharmonic_linewidth_percent_of_frequency": 7.4, "cubic_forces_at_classical_thermal_displacements_percent_of_harmonic": 15, "four_phonon_percent_of_heat_carrying_phonons_scattering": 24, "tunnelling_percent_of_conductivity": 33}, "ground_state": {"method": "r²SCAN", "program": "dft", "energy_above_hull_meV_per_atom": 12, "magnetic_order": "none"}, "notes_on_the_results": {"notes": ["The conductivity would be 24% higher without four-phonon scattering, and 1% lower in the relaxation-time approximation.", "Our own correction for the longest sound waves, which phono3py's mesh samples poorly, gives 6% of the conductivity.", "The grains' walls are taken to scatter every phonon. The conductivity in grains includes 0.47 W/(m K) of tunnelling, which was calculated again with the walls' scattering added to the modes' widths. The values by axis within one grain include tunnelling.", "Tunnelling isn't calculated again for the mean values without four-phonon scattering and with one isotope of each element, but is held at 0.47 W/(m K).", "By the fitted force constants, the lowest optical mode at Γ is 91 cm⁻¹, with 64% of its kinetic energy on O and 36% on Sr; and the lowest mode of the waves that double the cell, at q = (1/2, 0, 1/2), is 39 cm⁻¹, moving the atoms mostly perpendicular to c, with 45% of its kinetic energy on Sr, 30% on La and 25% on O. Under 40 cm⁻¹ the fit can be off by tens of cm⁻¹, and can hide a weak instability. A mode can be low because its atoms are heavy, so these shares needn't show which atom is held most loosely.", "At 300 K its phonons are strongly damped. Heat then also shifts their frequencies, which is left out, and can change the value by a third or more.", "A separate calculation of its harmonic spectrum, by frozen waves, found no imaginary mode at its own wavevectors.", "The remaining notes are on the crystal's structure and ground state.", "The crystal lies 12 meV per atom above another structure of this formula, one from the Materials Project in space group P2_1/c."]}, "run_times": {"this_property": ["Drawing of randomly displaced supercells: 2 s on 4 vCPUs (AMD EPYC).", "r²SCAN single point, 124 runs: from 6 s (30 atoms, 2×2×2 k-mesh) to 36 s (40 atoms, 2×2×2 k-mesh) on 4 vCPUs, summing to 33 min.", "r²SCAN single point, 22 runs (50 atoms): from 7 s to 13 s (both of those: 2×2×2 k-mesh) on 16 vCPUs, summing to 3.4 min.", "r²SCAN DFPT permittivity and Born charges with their ground state (10 atoms, 4×4×4 k-mesh, further k-points of its own for the field's response): 9 s on 16 vCPUs (AMD EPYC).", "phono3py and FourPhonon, phonon Boltzmann transport with three-phonon scattering and randomly sampled four-phonon processes, after a fit of force constants to given forces (10 atoms, 1,215 three-phonon q-points): 4.8 min on 16 vCPUs (AMD EPYC).", "Together these used 4.5 vCPU-hours."]}}